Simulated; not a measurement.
{"formula": "InSb2Te", "space_group": "C2/m", "property": "electric field gradients and quadrupole couplings", "method": {"name": "r²SCAN+rVV10", "program": "dft", "known_error": "In our tests on 74 crystals, 83 quadrupole couplings of various elements lay typically 10% from the measured ones, and within 25% four times in five, though small ones can be far off."}, "notes": ["The gradients are for atoms at rest. Vzz is the tensor's principal value of largest size. A coupling is the size of eQVzz/h, for the isotope's tabulated quadrupole moment Q (Stone, IAEA, INDC(NDS)-0833, 2021).", "Spin–orbit coupling is left out, which can move the gradients at and beside In, Sb and Te. In our tests it moved some heavy elements' by next to nothing, and Bi's in Bi₂Se₃ by over half."], "caution": "Some of these results are doubtful; see the notes after them.", "values": {"sites": {"In": {"Vzz_1e21_V_per_m2": -13.0, "asymmetry": 0.05, "isotope": "115In", "quadrupole_coupling_size_MHz": 242, "highest_NQR_line_MHz": 40.3}, "Sb": {"Vzz_1e21_V_per_m2": -5.01, "asymmetry": 0.96, "Vzz_axis": "along its bonds to In and Te", "isotope": "121Sb", "quadrupole_coupling_size_MHz": 65.7, "highest_NQR_line_MHz": 17.5}, "Te": {"Vzz_1e21_V_per_m2": 26.2, "asymmetry": 0.2}}}, "structure": {"cell": {"a": 12.86, "b": 4.335, "c": 4.453, "beta": 107.43}, "sites": [["In", "2a", 0, 0, 0], ["Sb", "4i", 0.2428, 0, 0.2114], ["Te", "2d", 0, 0.5, 0.5]], "relaxed_in": "r²SCAN+rVV10", "starting_structure": "a calculated one from the Alexandria database"}, "ground_state": {"method": "r²SCAN+rVV10", "program": "dft", "energy_above_hull_meV_per_atom": 90, "magnetic_order": "none"}, "notes_on_the_results": {"notes": ["By Löwdin's projections, Sb's p orbital along the axis of Vzz holds 1.11 electrons, and the two across it 1.04 each on average. These counts move charge from anions to cations, so they compare only between sites with like neighbours, and to about 0.03 electron. In our tests an imbalance of under 0.2 electron followed the gradient poorly.", "At In and Te, a coarser mesh of k-points may change the gradient by up to a quarter, or by 0.04 × 10²¹ V/m² where it is small.", "Where the asymmetry is near 1, Vzz's sign and axis say little."]}, "run_times": {"this_property": ["r²SCAN+rVV10 single point with electric field gradients, 2 runs (4 atoms): 11 s (3,840 k-points) and 40 s (9,600 k-points) on 16 vCPUs (AMD EPYC).", "r²SCAN+rVV10 single point (4 atoms, 1,944 k-points): 18 s on 16 vCPUs (AMD EPYC).", "Together these used 18 vCPU-minutes."]}}